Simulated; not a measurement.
{"formula": "MgPd4Zn2Sn", "space_group": "P4/mmm", "property": "optical response and colour of a metal", "method": {"name": "r²SCAN", "program": "dft", "known_error": "In our tests on 21 metals, its reflectance near 633 nm missed the measured one by 4 percentage points in the median, but by 19 to 28 in copper, TiN and AuAl₂, and in an earlier test by 38 in VN."}, "notes": ["The spectrum is that of independent particles, without local fields or spin–orbit coupling. The free electrons' damping isn't calculated, but taken as 0.1 eV. The transitions between bands are smeared by 0.1 eV, and their lifetimes, which would smooth peaks and dips, are left out.", "A reflectance is a flat surface's at normal incidence, and the colour is that of its mirror reflection in daylight. They and ε are means over polarisations. The film is free-standing and has that mean ε, and the sunlight is AM1.5G. The sphere is far smaller than the wavelength, and a value for a range is a mean over photon energy. The dip is the lowest clear local minimum from 390 to 750 nm, and its place is only rough.", "The lowest plasmon is taken as the first energy at which ε₁ rises through zero with an ε₂ under 2, or under 5 if that zero is sharp. The strongest peak of energy loss can lie far higher. Over 8 eV ε₁ often grazes zero, so the plasmon can be many eV wide, and another zero could have counted. Its energy hasn't been tested against measurement."], "values": {"unscreened_plasma_energy_of_free_electrons_eV": 6.95, "least_unscreened_plasma_energy_over_polarisations_eV": 6.25, "polarisation_of_plasmon_and_onset": "across c", "lowest_plasmon_eV": 12.2, "interband_onset_eV": null, "reflectance_percent": {"450 nm": 36, "550 nm": 52, "633 nm": 71, "650 nm": 75}, "permittivity_at_633_nm": {"ε1": -7.6, "ε2": 4.9}, "dip_in_reflectance": {"wavelength_nm": 460, "reflectance_percent": 36}, "interband_ε2": {"0.5 eV": 64, "0.75 eV": 34, "1 eV": 14, "1.25 eV": 6.2, "1.5 eV": 3.9, "2 eV": 4.4, "3 eV": 8.1, "5 eV": 7.1}, "plasmonic_quality_−ε1/ε2_at_633_nm": 1.6, "colour_CIELAB": {"L*": 78, "a*": 9, "b*": 18, "C*": 20}, "sunlight_absorbed_by_an_opaque_piece_percent": 27, "daylight_through_a_10_nm_film_percent": 54, "width_of_hyperbolic_range_eV": 0.0, "absorption_of_a_small_sphere_in_water_um2_per_um3": {"400 to 700 nm": 34, "700 to 1350 nm": 2.3}, "mean_interband_ε2_from_800_to_2500_nm": 21}, "structure": {"cell": {"a": 4.464, "c": 6.161}, "sites": [["Mg", "1a", 0, 0, 0], ["Pd", "4i", 0, 0.5, 0.2497], ["Zn", "1b", 0, 0, 0.5], ["Zn", "1c", 0.5, 0.5, 0], ["Sn", "1d", 0.5, 0.5, 0.5]], "relaxed_in": "r²SCAN", "starting_structure": "a calculated one from the Open Quantum Materials Database"}, "ground_state": {"method": "r²SCAN", "program": "dft", "energy_above_hull_meV_per_atom": 59, "magnetic_order": "none"}, "notes_on_the_results": {"notes": ["The free electrons' plasma energy is 6.95 eV (7.3 across c and 6.3 along c). The plasmon is given for light polarised across c, where the crystal conducts best. That polarisation's ε₁ first rises through zero at 3.51 eV, but with an ε₂ of 6.2 that is too damped to count as a plasmon. The lowest zero that is sharp, or has little loss, is the plasmon at 12.20 eV.", "Up to 8 eV, the mean ε₂ of the transitions between bands has a local peak of 8.1 at 3.0 eV. For light polarised across c, the ε₂ of the transitions between bands is already over 1 at 0.3 eV, the lowest energy that is looked at, so no onset is given. A clear window, in which it stays under 1 just above the plasmon, is looked for only where the plasmon lies under 5 eV.", "At 633 nm, depending on the polarisation, it reflects 72% across c and 70% along c, a contrast of 2 points.", "Between 0.5 and 5 eV, a small sphere of it in water absorbs with its most prominent peak at 2.32 eV, where its cross-section for each volume is 43 μm² per μm³ and ε is −3.0 + 5.5i. By 5 eV that cross-section has risen further, to 59. The sphere's plasmon needs ε₁ near −3.5 and a small ε₂.", "From 4.71 eV to 5.25 eV, ε₁ is negative for one polarisation and positive for another, and that is the widest of several such stretches. But to count as hyperbolic it has to be larger in size than ε₂ in both, and no such range is 0.05 eV wide. Within that stretch it comes nearest at 5.18 eV, where ε is −0.38 + 6.5i across c and 0.46 + 8.0i along c."]}, "run_times": {"this_property": ["r²SCAN single point with independent-particle optics (8 atoms, 490 k-points, 245-point k-mesh for the optics, 121 bands, k·p interpolation between the k-points): 83 s on 4 vCPUs (AMD EPYC)."]}}